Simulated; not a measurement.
{"fragment": "SiCl3", "formula": "SiCl3", "face": "hexagonal MoSi₂(10-11)", "about": "Part of a network of reactions for the thermal atomic layer deposition of MoSi2 on itself. The slab was cut from the crystal at rev-vdW-DF2's lattice (a = 4.612, c = 6.600 Å), and is 6.8 Å thick, with its lowest 45% of atoms held and Si outermost. In rev-vdW-DF2 it had the lowest surface energy, by only 0.7%, of 24 endings of 6 low-index faces that aren't polar, each in its smallest cell, at chemical potentials midway between those of the film's equilibria with its two neighbouring solids. In rev-vdW-DF2's tests of this slab with Cl, CO and an adatom, a finer k-mesh than the energies' moved an energy of adsorption by up to 0.02 eV (1.5%), a wider cell (where the site was the same) by 0.02 eV (1.3%), and more held layers by 0.03 eV (2.0%), where the percentages are of those energies' mean size. The solid MoSi2 of a cycle's reactions is the usual form, against which this one's static energy is +0.028 eV an atom in rev-vdW-DF2. The film is taken to be this form of the crystal, though it may grow in another, or be amorphous.", "method": "Plane-wave PAW DFT. rev-vdW-DF2 made the structures and vibrations, from starts that learned potentials proposed, and r²SCAN+rVV10, optB88-vdW and RPBE are single points on those structures. optB88-vdW is close kin to rev-vdW-DF2, so their agreement shows little, and RPBE has no dispersion, so it binds large fragments too weakly. A star marks what is adsorbed. Each fragment is alone in its cell on a clean face, where a film that grows is crowded and rough. Energies are electronic, with no zero-point energy unless they say so. The slab is Mo18Si42, with its lowest 27 atoms held, in a cell of 1.07 nm² by 22.5 Å, with a dipole correction. Its k-mesh is 2×2 shifted for structures and 3×3 for energies, which are extrapolated from a Gaussian smearing of 0.2 eV. Each energy had a search for lower electronic states. rev-vdW-DF2's also tested for a magnet, and the other methods have spin only where it found one. Free molecules and solids were relaxed in rev-vdW-DF2 too, in cells and meshes of their own, and each method has one cutoff for them and the slab. Atoms count as bonded within 1.22 times the sum of their covalent radii plus 0.1 Å, and hollows of different stacking aren't told apart. Wavenumbers are with the slab held still, so by the reduced mass the stretch of a bond to one of its atoms is too low, by up to about half where that atom is much the lighter.", "search": "The learned potential PET-MAD relaxed 112 starts, which were made by docking it at random sites. It then tried 64 changes to the lowest. Another learned potential relaxed 144 more starts. DFT relaxed 5 of the proposed structures.", "known_errors": ["Against 9 binding energies of H, O and small molecules on Ru, Rh and Ir, derived from measurements, the mean absolute error was 0.33 eV (29% of the mean size) in rev-vdW-DF2, 0.49 (43%) in r²SCAN+rVV10, 0.33 (29%) in optB88-vdW and 0.29 (25%) in RPBE. In rev-vdW-DF2, all of them were too strong. RPBE's error is mostly that of NH₃ and two alkanes, which it binds too weakly or not at all. In rev-vdW-DF2, 7 differences between them of over 0.2 eV (0.61 on average) were 25% off, and 100% had the right sign. So rev-vdW-DF2 missed our pass mark (0.2 eV and 25%, with differences under 50% off and 85% right in sign). Trends between faces are barely tested. No measured case had a halogen, a precursor or a large ligand, or was on Mo or a compound.", "A random 75 early fragments were searched again, about three times as hard and from another seed. In rev-vdW-DF2 that found a state over 0.1 eV lower (3% of a mean formation energy) in 6 of them, by at most 0.8 eV. The larger ones among them had had about 50 to 65 starts on PET-MAD, where later ones have 112."], "first_starts_that_became_something_else_on_PET-MAD": {"SiCl2* + Cl*": 25, "SiCl* + 2 Cl*": 3}, "formation_energy_eV": {"reaction": "3 HCl(g) + SiH4(g) → SiCl3* + 3.5 H2(g)", "rev-vdW-DF2": -3.07, "r²SCAN+rVV10": -3.15, "optB88-vdW": -3.21, "RPBE": -1.99, "range": "1.22 eV, 43% of their mean size (0.14 eV without RPBE)", "signs": "agree"}, "in_rev-vdW-DF2": {"bonded": "Si to 1 Si", "bonds_to_the_slab_Å": {"Si2–Si(s)": [2.39]}, "own_bonds_Å": {"Cl1–Si2": 2.07, "Si2–Cl3": 2.08, "Si2–Cl4": 2.07}, "bader_charge_e": -0.26, "bader_charges_e": {"Cl1": -0.73, "Si2": 1.93, "Cl3": -0.72, "Cl4": -0.73}, "work_function_eV": {"clean": 5.07, "with_it": 5.39}, "largest_move_of_a_slab_atom_Å": 0.17, "wavenumbers_cm-1": "20 34 45 100 105 117 168 176 268 469 512 527", "poses_and_their_eV_above_it_on_the_structures_mesh": [["Si to 1 Si", 0.0], ["Cl to 1 Mo; Si to 1 Si", 0.29]], "structure_Å": "Cl1 0.00 0.00 2.76; Si2 1.25 1.44 1.95; Cl3 0.71 3.24 2.84; Cl4 3.16 1.08 2.68; Si(s) 0.96 1.36 -0.42"}, "run_times": ["a search for a fragment's poses with the learned potential PET-MAD (64 atoms): 417 s on 16 vCPUs (AMD EPYC).", "relaxations with a learned potential, and not DFT (64 atoms): 18 s on one shared H100.", "rev-vdW-DF2 relaxation of a slab, 6 runs (60 to 64 atoms): 35 to 146 s each on 16 vCPUs (AMD EPYC, Intel Xeon).", "rev-vdW-DF2 single point on a slab, with a search for lower electronic states, 3 runs (60 to 64 atoms): 17 to 217 s each on 16 vCPUs (AMD EPYC, Intel Xeon).", "r²SCAN+rVV10 single point on a slab, with a search for lower electronic states, 2 runs (60 to 64 atoms): 53 to 61 s each on 16 vCPUs (AMD EPYC).", "optB88-vdW single point on a slab, with a search for lower electronic states, 2 runs (60 to 64 atoms): 24 to 101 s each on 16 vCPUs (AMD EPYC, Intel Xeon).", "RPBE single point on a slab, with a search for lower electronic states, 2 runs (60 to 64 atoms): 16 to 34 s each on 16 vCPUs (AMD EPYC, Intel Xeon).", "rev-vdW-DF2 force constants of an adsorbate by finite differences in the DFT code (64 atoms): 395 s on 16 vCPUs (Intel Xeon)."]}